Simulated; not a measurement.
{"formula": "Y8NiAg2", "space_group": "Cm", "property": "Bader charges", "method": {"name": "r²SCAN, with Bader's analysis of the density", "program": "our DFT code", "known_error": "In our tests on over 100 crystals, our DFT code's and VASP's mean charges of an element differed by 0.01 e in the median, and by about 0.3 e at most, in perchlorates, where our DFT code's match a calculation with all the electrons."}, "notes": ["Sites are numbered by element in the order of the structure's list, and are given only where an element's atoms differ by 0.05 e or more.", "A Bader charge is not an oxidation state: in a salt it's usually smaller, and in an alloy it also counts how the atoms share the space.", "Our own script averages the atoms' charges, and gives any maximum of the density on a bond between two like atoms of a non-metal or metalloid to those atoms."], "caution": "Some of these results are doubtful; see the notes after them.", "values": {"mean_charges_e": null}, "structure": {"cell": {"a": 7.367, "b": 16.248, "c": 6.041, "beta": 121.69}, "sites": [["Y", "2a", 0, 0, 0], ["Y", "2a", 0.4642, 0, 0.6644], ["Y", "4b", 0.0075, 0.1153, 0.5177], ["Y", "4b", 0.2356, 0.3025, 0.8559], ["Y", "4b", 0.4673, 0.1129, 0.1786], ["Ni", "2a", 0.7434, 0, 0.1706], ["Ag", "4b", 0.241, 0.2225, 0.3558]], "relaxed_in": "r²SCAN", "starting_structure": "a calculated one from the Alexandria database"}, "ground_state": {"method": "r²SCAN", "program": "our DFT code", "energy_above_hull_meV_per_atom": 92, "magnetic_order": "ferromagnetic", "kind_of_order_is_decided_in_this_method": false}, "notes_on_the_results": {"notes": ["A run for this analysis departs from the ground state's: a moment differs by 0.90 μB. So one of the two isn't converged, or they are in different states. For that reason its figures, which follow, don't count as the crystal's values.", "Bader charges, in e, as each element's mean: Y +0.84, Ni −2.61 and Ag −2.07.", "Where an element's atoms differ, their charges by site are: Y1 +0.63, Y2 +0.58, Y3 +0.83, Y4 +1.01 and Y5 +0.93.", "The atoms' regions have mean volumes, in Å³, of: Y 25.0, Ni 32.1 and Ag 37.8.", "The remaining notes are on the crystal's structure and ground state.", "The magnetic order is undecided, since the lowest states are too close to rank with confidence. DFT often gives a metal weak moments that the real one lacks, so this one's may not be real."]}, "run_times": {"this_property": ["Our DFT code, r²SCAN single point with Bader charges, 2 runs (11 atoms, 325 k-points, spin-polarised): 4.6 to 7.6 min each on 16 vCPUs (Intel Xeon)."]}}